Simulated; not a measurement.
{"formula": "Nb2Se", "space_group": "C2/m", "property": "surface energy and work function", "of": {"face": "(0 0 1)", "termination": "Nb, with Se at 0.17 Å beneath it as cut"}, "method": {"name": "r²SCAN on a slab", "program": "dft", "known_error": "In our r²SCAN tests, work functions were 0.2 eV too low on average and up to 0.7 (37 faces of 16 crystals), and five elements' mean surface energies within 21% of measurement; compounds' are untested."}, "notes": ["The surface stress is rough: in our test on one face of a metal, it went from 0.8 to 1.9 N/m with the mesh and the thickness.", "The cut breaks 8.3 Nb–Nb (3.03 Å) and 8.3 Nb–Se (2.64 Å) bonds per nm², for the two new faces together.", "The slab is bare and stoichiometric. A learned potential (PET-OMat) chose its cut and starting positions, from which r²SCAN relaxed it. A reconstruction may have been missed, and no other thickness was tried."], "structure": {"cell": {"a": 14.044, "b": 3.434, "c": 9.349, "beta": 92.41}, "sites": [["Nb", "4i", 0.0849, 0, 0.3979], ["Nb", "4i", 0.2173, 0, 0.1222], ["Nb", "4i", 0.2564, 0, 0.623], ["Nb", "4i", 0.414, 0, 0.3545], ["Se", "4i", 0.14, 0, 0.8596], ["Se", "4i", 0.4235, 0, 0.8146]], "relaxed_in": "r²SCAN", "starting_structure": "a measured one from the Crystallography Open Database", "slab": {"atoms": 24, "thickness_A": 18.7, "surface_cell": {"a": 3.43, "b": 7.23, "gamma": 103.7}}}, "values": {"surface_energy_J_per_m2": 0.68, "work_function_eV": 3.6, "tensile_surface_stress_averaged_over_directions_N_per_m": -0.9, "outer_atoms_move_out_from_slab_middle_A": {"Nb": -0.35}}, "ground_state": {"method": "r²SCAN", "program": "dft", "energy_above_hull_meV_per_atom": 0, "magnetic_order": "none"}, "run_times": {"this_property": ["The learned potential PET-OMat, first guess at the structure, which DFT may not use (12 atoms): 11 s on 4 vCPUs (Intel Xeon).", "The learned potential PET-OMat, screening and relaxations of candidate slabs, 3 runs (at most 112 atoms): from 38 s (1 face) to 2.7 min (15 faces) on 16 vCPUs (AMD EPYC), summing to 4.0 min.", "r²SCAN relaxation in a fixed cell, 3 runs (24 atoms, cell with vacuum): from 1.7 min (44 k-points, 5 steps) to 2.1 min (55 k-points, 8 steps) on 16 vCPUs (AMD EPYC), summing to 5.7 min.", "r²SCAN single point, 6 runs: from 24 s (24 atoms, 96 k-points, cell with vacuum) to 57 s (24 atoms, 128 k-points, cell with vacuum) on 16 vCPUs (AMD EPYC), summing to 3.5 min.", "Together these used 3.6 vCPU-hours.", "These runs were for 3 cuts of its faces together."]}}